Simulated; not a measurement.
{"formula": "Ag3MnBr2Cl6", "space_group": "P-1", "property": "relaxed structure and formation energy", "method": {"name": "r²SCAN+U+rVV10 (U = 1.7 eV on Mn)", "program": "dft", "known_error": "On oxides and halides with a U in our tests, it missed measured formation enthalpies by 0.03 eV per atom and volumes by 2% on average. Its competing phases and elements may have used any of our builds. Put on one zero, their energies agreed within 0.13 meV per atom in nine of ten, but about one magnetic run in fifty ended in another state."}, "notes": ["The hull is built from a list of measured and predicted phases of these elements, in the same method. Most of those were relaxed by a learned potential and then loosely by DFT, which in a few left the potential's cell as it was.", "The energies of the metals with a U, and of O₂, F₂ and Cl₂, each have a shift that is fitted to measured formation enthalpies.", "The states at the Fermi level are averaged over about 0.1 eV.", "A label such as Ag1 counts that element's sites, in the structure's order.", "The formation energy is relative to fcc Ag, Mn's fitted energy, solid Br₂ and Cl₂'s fitted energy.", "Our list of phases has no other structure of this formula, so none was compared.", "r²SCAN+U+rVV10 can choose the wrong magnetic order, or give one to a crystal that really has none."], "caution": "Some of these results are doubtful; see the notes after them.", "values": {"formation_energy_eV_per_atom": -0.714, "energy_above_hull_meV_per_atom": 42, "band_gap_eV": 0.0, "states_at_fermi_level_per_eV_per_atom": 0.35, "unenhanced_sommerfeld_coefficient_mJ_per_K2_per_mol_of_atoms": 0.82, "density_g_per_cm3": 4.39, "volume_Å3_per_atom": 23.66, "magnetic_order": "ferromagnetic", "kind_of_order_is_decided_in_this_method": false, "net_moment_μB_per_formula_unit": 3.58, "dimensions_of_bonding": 3, "is_polar": false, "nearest_neighbours_Å": {"Mn–Cl": 2.28, "Ag–Cl": 2.48, "Ag–Br": 2.62}, "neighbours": {"Ag1": "4 Cl (2 at 2.55 and 2 at 2.75 Å) and 2 Br at 2.77 Å [AgCl₄Br₂ octahedron, angles 81 to 99°]", "Ag2 and Ag3": "4 Cl (2 at 2.48 to 2.53 and 2 at 2.85 to 2.95 Å) and 2 Br at 2.62 to 2.63 Å [AgCl₄Br₂ octahedron, uneven bonds, angles 76 to 104°]", "Mn": "6 Cl (2 at 2.28, 2 at 2.33 and 2 at 2.69 Å) [MnCl₆ octahedron, uneven bonds]", "Br": "3 Ag (1 at 2.62, 1 at 2.63 and 1 at 2.77 Å)", "Cl1": "1 Mn at 2.33 Å and 2 Ag at 2.53 and 2.95 Å", "Cl2": "2 Ag at 2.48 and 2.55 Å and 1 Mn at 2.69 Å", "Cl3": "1 Mn at 2.28 Å and 2 Ag at 2.75 and 2.85 Å"}, "shortest_distances_of_other_pairs_Å": {"Ag–Mn": 3.73, "Ag–Ag": 3.76}, "lowest_mixture_of_other_formulas": [{"formula": "Ag3Cl4", "space_group": "P-1", "share_of_atoms": 0.583, "formation_energy_eV_per_atom": -0.596, "structure_is_by_analogy": true}, {"formula": "MnCl2", "space_group": "R-3m", "share_of_atoms": 0.25, "formation_energy_eV_per_atom": -1.635, "structure_is_from": "the Materials Project"}, {"formula": "Br2", "share_of_atoms": 0.167}], "energy_above_that_mixture_meV_per_atom": 42}, "structure": {"cell": {"a": 5.781, "b": 7.463, "c": 7.519, "alpha": 61.15, "beta": 88.18, "gamma": 88.11}, "sites": [["Ag", "1a", 0, 0, 0], ["Ag", "1b", 0, 0, 0.5], ["Ag", "1e", 0.5, 0.5, 0], ["Mn", "1g", 0, 0.5, 0.5], ["Br", "2i", 0.2852, 0.1508, 0.1837], ["Cl", "2i", 0.2232, 0.6641, 0.6287], ["Cl", "2i", 0.2407, 0.6684, 0.146], ["Cl", "2i", 0.2483, 0.2247, 0.6456]], "relaxed_in": "r²SCAN+U+rVV10 (U = 1.7 eV on Mn)", "before_relaxation": {"source": "a calculated one from the Alexandria database", "space_group": "C2/m", "cell": {"a": 13.745, "b": 7.432, "c": 5.905, "beta": 93.9}, "sites": [["Ag", "2a", 0, 0, 0], ["Ag", "4f", 0.25, 0.25, 0.5], ["Mn", "2d", 0, 0.5, 0.5], ["Br", "4i", 0.1776, 0, 0.2114], ["Cl", "4i", 0.3717, 0, 0.7252], ["Cl", "8j", 0.0754, 0.2782, 0.7234]]}}, "notes_on_the_results": {"notes": ["A learned potential took the relaxation's first steps, and DFT finished it.", "Through their 2 Br and 4 Cl, Ag1 and Ag2 each share edges with 2 Ag and 2 Mn, and corners with 4 Ag (Ag–Cl/Br–Ag 121 to 135°). Through its 2 Br and 4 Cl, Ag3 shares corners with 8 Ag (Ag–Cl/Br–Ag 121 to 135°) and 4 Mn. Through its 6 Cl, Mn shares edges with 4 Ag, and corners with 4 Ag.", "The magnetic order is undecided, since an order that lay near or below parallel spins in rougher runs has no final run on this structure.", "Occupations of the d shells' natural orbitals, out of 1 for each spin, with U = 1.7 eV on Mn: Mn, majority 1.00 × 2, 0.99 × 2, 0.65 and minority 0.24, 0.12, 0.07, 0.06, 0.05.", "The electrons with a U may settle in several states, and this is the lowest that a search found in this cell.", "The crystal comes out as a metal with its U, which suits insulators: a U favours moments, and an order of charges or orbitals that would open a gap can be missed.", "r²SCAN+U+rVV10 can leave a compound of trivalent Mn without a gap, and in another magnetic order, where the real one is an insulating antiferromagnet.", "The search for its ground state included starts in which octahedra of Mn had been given a Jahn–Teller distortion, and the lowest state came from those. Other distortions weren't searched for, so the crystal may be unstable against one.", "Its competing phases had fewer starts in their searches, so one with Mn may have a lower state too, which would raise the energy above the hull."]}, "run_times": {"relaxation_and_ground_state": ["The learned potential PET-OMat, first guess at the structure, which DFT may not use (12 atoms): 10 s on 4 vCPUs (AMD EPYC).", "r²SCAN+U+rVV10 single point, 6 runs (12 atoms, 30 k-points, spin-polarised): 11 to 21 s each on 4 vCPUs, summing to 93 s.", "r²SCAN+U+rVV10 single point, 22 runs (spin-polarised): from 5 s (12 atoms, 96 k-points, light settings) to 51 s (24 atoms, 160 k-points) on 16 vCPUs, summing to 6.6 min.", "r²SCAN+U+rVV10 search for the lowest filling of the orbitals, 3 runs (spin-polarised, light settings): from 20 s (12 atoms, 9 k-points) to 51 s (24 atoms, 6 k-points) on 4 vCPUs (Intel Xeon), summing to 1.9 min.", "r²SCAN+U+rVV10 search for the lowest filling of the orbitals (24 atoms, 8 k-points, spin-polarised, light settings): 31 s on 16 vCPUs (Intel Xeon).", "r²SCAN+U+rVV10 relaxation, 3 runs (spin-polarised): from 18 s (12 atoms, 150 k-points, 2 steps) to 1.9 min (24 atoms, 160 k-points, 7 steps) on 16 vCPUs, summing to 2.6 min.", "r²SCAN+U+rVV10 single point, 4 runs (12 atoms, spin-polarised): from 29 s (36 k-points) to 84 s (120 k-points, light settings) on 4 vCPUs (Intel Xeon), summing to 4.3 min.", "r²SCAN+U+rVV10 single point, 32 runs (spin-polarised): from 8 s (12 atoms, 36 k-points) to 8.1 min (48 atoms, 105 k-points) on 16 vCPUs (Intel Xeon), summing to 41 min.", "r²SCAN+U+rVV10 relaxation, 4 runs (spin-polarised): from 31 s (12 atoms, 150 k-points, 3 steps) to 5.1 min (24 atoms, 80 k-points, 10 steps) on 16 vCPUs (Intel Xeon), summing to 9.2 min.", "r²SCAN+U+rVV10 single point with band energies (12 atoms, 378 k-points, bands at 454 k-points, spin-polarised): 80 s on 16 vCPUs (Intel Xeon).", "Together these used 17 vCPU-hours."]}}